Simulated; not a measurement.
{"formula": "Mg2Ni2Ga", "space_group": "C2/c", "property": "Bader charges", "method": {"name": "r²SCAN, with Bader's analysis of the density", "program": "our DFT code", "known_error": "In our tests on over 100 crystals, our DFT code's and VASP's mean charges of an element differed by 0.01 e in the median, and by about 0.3 e at most, in perchlorates, where our DFT code's match a calculation with all the electrons."}, "notes": ["A Bader charge is not an oxidation state: in a salt it's usually smaller, and in an alloy it also counts how the atoms share the space.", "Our own script averages the atoms' charges, and gives any maximum of the density on a bond between two like atoms of a non-metal or metalloid to those atoms.", "Electrons between the atoms, as in an electride, count as an atom's unless the density has a maximum there."], "structure": {"cell": {"a": 8.821, "b": 5.04, "c": 6.996, "beta": 104.02}, "sites": [["Mg", "8f", 0.1518, 0.1366, 0.1503], ["Ni", "8f", 0.1327, 0.3602, 0.501], ["Ga", "4e", 0, 0.6479, 0.25]], "relaxed_in": "r²SCAN", "starting_structure": "a calculated one from the Alexandria database"}, "values": {"mean_charges_e": {"Mg": 1.56, "Ni": -1.32, "Ga": -0.49}, "mean_basin_volumes_Å3": {"Mg": 6.2, "Ni": 21.4, "Ga": 20.1}}, "ground_state": {"method": "r²SCAN", "program": "our DFT code", "energy_above_hull_meV_per_atom": 52, "magnetic_order": "none"}, "run_times": {"this_property": ["Our DFT code, r²SCAN single point with Bader charges (10 atoms, 600 k-points): 16 s on 16 vCPUs (AMD EPYC)."]}}